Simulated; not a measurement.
{"formula": "Ag2InSn", "space_group": "P4/mmm", "property": "Bader charges", "method": {"name": "r²SCAN, with Bader's analysis of the density", "program": "our DFT code", "known_error": "In our tests on over 100 crystals, our DFT code's and VASP's mean charges of an element differed by 0.01 e in the median, and by about 0.3 e at most, in perchlorates, where our DFT code's match a calculation with all the electrons."}, "notes": ["A Bader charge is not an oxidation state: in a salt it's usually smaller, and in an alloy it also counts how the atoms share the space.", "Our own script averages the atoms' charges, and gives any maximum of the density on a bond between two like atoms of a non-metal or metalloid to those atoms.", "Electrons between the atoms, as in an electride, count as an atom's unless the density has a maximum there.", "The values leave out spin–orbit coupling.", "The remaining notes are on the crystal's structure and ground state.", "r²SCAN puts grey tin, the reference for Sn, about 0.1 eV per atom too far below white tin, the metal (against the real difference in Mehl et al., arXiv:2010.07168). So a metal's formation energy can be about 0.1 eV too high for each Sn atom, as our fit to measured intermetallics also finds, with a wide scatter. That changes its energy above the hull only where elemental Sn is a competing phase."], "values": {"mean_charges_e": {"Ag": -0.14, "In": 0.25, "Sn": 0.03}, "mean_basin_volumes_Å3": {"Ag": 20.0, "In": 20.9, "Sn": 23.4}}, "structure": {"cell": {"a": 4.395, "c": 4.362}, "sites": [["Ag", "2e", 0, 0.5, 0.5], ["In", "1a", 0, 0, 0], ["Sn", "1c", 0.5, 0.5, 0]], "relaxed_in": "r²SCAN", "starting_structure": "a calculated one from the Alexandria database"}, "ground_state": {"method": "r²SCAN", "program": "our DFT code", "energy_above_hull_meV_per_atom": 134, "magnetic_order": "none"}, "notes_on_the_results": {"notes": ["The remaining notes are on the crystal's structure and ground state.", "Another structure of this formula, one from Alexandria in space group Amm2, lies 38 meV per atom below the crystal."]}, "run_times": {"this_property": ["Our DFT code, r²SCAN single point with Bader charges (4 atoms, 2,420 k-points): 22 s on 4 vCPUs (Intel Xeon)."]}}